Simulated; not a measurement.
{"step": "Me-amd* + O* → CH3NC(CH3)NCH2* + OH*", "abbreviations": {"Me-amd": "N,N'-dimethylacetamidinate, C4H9N2"}, "face": "Rh(111)", "about": "Part of a network of reactions for the thermal atomic layer deposition of Rh on itself. The slab was cut from the crystal at rev-vdW-DF2's lattice (a = 3.811 Å), and is 6.6 Å thick, with its lowest 50% of atoms held. In rev-vdW-DF2's tests of this slab with Cl, CO and an adatom, a finer k-mesh than the energies' moved an energy of adsorption by up to 0.01 eV (0.6%), a wider cell (where the site was the same) by 0.04 eV (2.1%), and more held layers by 0.06 eV (3.0%), where the percentages are of those energies' mean size. The clean slab has no moment in rev-vdW-DF2, but r²SCAN+rVV10 has a magnetic state that is 3 meV an atom lower, which isn't used.", "method": "Plane-wave PAW DFT in our DFT code. rev-vdW-DF2 made the structures and vibrations, from starts that learned potentials proposed, and r²SCAN+rVV10, optB88-vdW and RPBE are single points on those structures. optB88-vdW is close kin to rev-vdW-DF2, so their agreement shows little, and RPBE has no dispersion, so it binds large fragments too weakly. A star marks what is adsorbed. Each fragment is alone in its cell on a clean face, where a film that grows is crowded and rough. Energies are electronic, with no zero-point energy unless they say so. The slab is Rh64, with its lowest 32 atoms held, in a cell of 1.01 nm² by 25 Å, with a dipole correction. Its k-mesh is 2×2 shifted for structures and 3×3 shifted for energies, which are extrapolated from a Gaussian smearing of 0.2 eV. Each energy had a search for lower electronic states. rev-vdW-DF2's also tested for a magnet, and the other methods have spin only where it found one. Wavenumbers are with the slab held still, so by the reduced mass the stretch of a bond to one of its atoms is too low, by up to about half where that atom is much the lighter. Reactants and products are each at their lowest found, and apart, from runs that aren't among those timed here. Atoms count as bonded within 1.22 times the sum of their covalent radii plus 0.1 Å, and hollows of different stacking aren't told apart.", "search": "The learned potential PET-MAD began 18 scans and 40 guesses with the bonds half made, and refined the lowest, which it also tried at 24 other places. Another learned potential climbed from 32 copies of the lowest tops. DFT tried 3 of the lowest paths, and a lower one may exist. Moves between sites and conformers are taken to be faster than the step. One calculator jumped between all these structures, which is the likely cause of any warning on its trajectory's energy.", "known_errors": ["Against 15 barriers of small molecules on Ru, Rh, Ir and NiAl, derived from measurements (three are those of functionals that match molecular beams, one of them RPBE), the mean absolute error was 0.41 eV (46% of the mean size) in rev-vdW-DF2, 0.50 (55%) in r²SCAN+rVV10, 0.35 (39%) in optB88-vdW and 0.16 (18%) in RPBE. On average rev-vdW-DF2 put the 7 from the gas 0.56 eV (77%) too low, the 5 splittings on the surface 0.29 eV (31%) too low and the 3 recombinations 0.28 eV (22%) too high. In rev-vdW-DF2, 29 differences between them of over 0.2 eV (0.87 on average) were 58% off, and 86% had the right sign. So rev-vdW-DF2 missed our pass mark (0.2 eV and 25%, with differences under 50% off and 85% right in sign). RPBE met it. Trends between faces are barely tested. No measured case had a halogen, a precursor or a large ligand, or was on Mo or a silicide.", "A random 162 steps were searched again on PET-MAD alone, about three times as hard and from another seed. In rev-vdW-DF2 its top was over 0.1 eV lower (about 14% of a typical barrier) in 24, and that much higher in 11. Only 10 of the lower ones were converged saddles that lead to the products, and those were at most 0.5 eV lower.", "As a test of the program alone, VASP made r²SCAN+rVV10 single points on the same structures for 1099 steps of smaller fragments without spin. Its barriers differed from our DFT code's by a mean 0.004 eV (0.6% of their mean size), and by at most 0.03."], "outcome": "The top is a saddle that was converged on DFT's forces, with a negative curvature along its mode. DFT relaxations from its two sides gave the structures before and after it. Those could stop at 0.05 eV/Å, so either may be a shelf and no true minimum.", "top_above_the_reactants_eV": {"rev-vdW-DF2": 1.15, "r²SCAN+rVV10": 1.19, "optB88-vdW": 1.26, "RPBE": 1.42, "range": "0.27 eV, 22% of their mean size (0.11 eV without RPBE)"}, "reaction_energy_eV": {"rev-vdW-DF2": -0.1, "r²SCAN+rVV10": -0.17, "optB88-vdW": -0.01, "RPBE": 0.19, "range": "0.36 eV, 306% of their mean size (0.16 eV without RPBE)", "signs": "differ, but only by RPBE's"}, "rates": {"about": "By transition-state theory, at kT/h over the highest in free energy of the top and the two sides, with no tunnelling, diffusion or count of equivalent paths. Where two fragments meet, a constant is per site, and is to be multiplied by both coverages. The adsorbate's atoms vibrate harmonically on a rigid slab, with imaginary modes and those under 50 cm⁻¹ raised to that, which understates the entropy of what is loosely bound.", "°C": [200, 300, 400], "forward": {"rev-vdW-DF2_zero_point_change_to_the_top_eV": -0.16, "rev-vdW-DF2_prefactor_over_the_top_at_300_°C_per_s": "4.0e+12", "log10_rate_constant_per_s": {"rev-vdW-DF2": [2.0, 3.9, 5.2], "r²SCAN+rVV10": [1.6, 3.5, 4.9], "optB88-vdW": [0.8, 2.9, 4.4], "RPBE": [-0.9, 1.5, 3.2], "range": [2.9, 2.4, 2.0], "range_without_RPBE": [1.2, 1.0, 0.8]}}, "backward": {"rev-vdW-DF2_zero_point_change_to_the_top_eV": -0.12, "rev-vdW-DF2_prefactor_over_the_top_at_300_°C_per_s": "3.9e+12", "log10_rate_constant_per_s": {"rev-vdW-DF2": [0.5, 2.6, 4.1], "r²SCAN+rVV10": [-0.8, 1.6, 3.2], "optB88-vdW": [0.2, 2.4, 3.9], "RPBE": [0.7, 2.8, 4.2], "range": [1.5, 1.2, 1.0], "range_without_RPBE": [1.3, 1.0, 0.9]}}}, "in_rev-vdW-DF2": {"apart": {"Me-amd*": "N to 1 Rh (×2)", "O*": "O to 3 Rh", "CH3NC(CH3)NCH2*": "C to 1 Rh; N to 2 Rh; N to 1 Rh", "OH*": "O to 3 Rh"}, "along_the_path": {"before": {"eV_against_the_top_on_the_structures_mesh": -1.11, "parting_C1–H2_Å": 1.11, "forming_H2–O16_Å": 3.02, "bonded": "N to 2 Rh; N to 1 Rh; O to 3 Rh"}, "top": {"eV_against_the_top_on_the_structures_mesh": 0.0, "parting_C1–H2_Å": 1.38, "forming_H2–O16_Å": 1.41, "bonded": "C to 1 Rh; H to 1 Rh; N to 2 Rh; N to 1 Rh; O to 2 Rh"}, "after": {"eV_against_the_top_on_the_structures_mesh": -1.08, "parting_C1–H2_Å": 2.41, "forming_H2–O16_Å": 0.98, "bonded": "C to 1 Rh; N to 2 Rh; N to 1 Rh; O to 2 Rh"}}, "at_the_top": {"bonds_to_the_slab_Å": {"C1–Rh(s)": [2.3], "H2–Rh(s)": [1.88], "N5–Rh(s)": [2.14, 2.14], "N11–Rh(s)": [2.05], "O16–Rh(s)": [2.0, 2.02]}, "own_bonds_Å": {"C1–H2": 1.38, "C1–N5": 1.47, "N5–C6": 1.39, "C6–C7": 1.5, "C6–N11": 1.31, "N11–C12": 1.46}, "bader_charge_e": -0.9, "bader_charges_e": {"C1": 0.1, "N5": -1.0, "C6": 0.98, "C7": 0.02, "N11": -1.07, "C12": 0.32, "O16": -0.83}, "work_function_eV": {"clean": 5.43, "with_it": 4.0}, "d_band_centre_of_the_bonded_atoms_when_clean_eV": -1.77, "largest_move_of_a_slab_atom_Å": 0.11, "wavenumbers_cm-1": "1422i 45 60 111 118 122 165 226 241 263 288 314 335 387 443 501 528 572 591 649 802 929 1000 1010 1041 1062 1073 1114 1132 1171 1268 1351 1372 1380 1406 1420 1432 1449 1477 1535 2881 2909 2949 2975 2978 2993 3012 3070", "structure_Å": "C1 0.00 0.00 2.20; H2 0.83 -0.97 1.70; H3 -1.00 -0.33 2.53; H4 0.71 -0.11 3.05; N5 0.01 1.38 1.71; C6 -0.08 2.44 2.61; C7 -0.28 2.13 4.06; H8 0.65 1.77 4.52; H9 -0.63 3.00 4.62; H10 -1.03 1.33 4.17; N11 0.00 3.65 2.13; C12 -0.05 4.81 3.02; H13 0.35 5.68 2.48; H14 -1.10 5.04 3.29; H15 0.55 4.66 3.93; O16 1.94 -1.84 1.55; Rh(s) -0.03 -0.79 0.04; Rh(s) 1.37 1.57 0.07; Rh(s) -1.32 1.57 0.04; Rh(s) 0.04 3.91 0.10; Rh(s) 2.77 -0.81 0.06; Rh(s) 1.39 -3.12 0.09"}}, "run_times": ["a search for a fragment's poses with the learned potential PET-MAD (79 atoms): 257 s on 16 vCPUs (AMD EPYC).", "a search for a step's saddles with the learned potential PET-MAD (80 atoms): 702 s on 16 vCPUs (Intel Xeon).", "rev-vdW-DF2 search for a saddle and its ends in our DFT code, with the learned potential PET-MAD choosing the steps (80 atoms): 1,092 s on 16 vCPUs (Intel Xeon).", "rev-vdW-DF2 relaxation of a slab in our DFT code (64 atoms): 27 s on 16 vCPUs (AMD EPYC).", "rev-vdW-DF2 single point on a slab in our DFT code, with a search for lower electronic states, 3 runs (64 to 80 atoms): 18 to 315 s each on 16 vCPUs (AMD EPYC).", "r²SCAN+rVV10 single point on a slab in our DFT code, with a search for lower electronic states, 2 runs (64 to 80 atoms): 101 to 261 s each on 16 vCPUs (AMD EPYC, Intel Xeon).", "optB88-vdW single point on a slab in our DFT code, with a search for lower electronic states, 2 runs (64 to 80 atoms): 40 to 70 s each on 16 vCPUs (AMD EPYC).", "RPBE single point on a slab in our DFT code, with a search for lower electronic states, 2 runs (64 to 80 atoms): 29 to 71 s each on 16 vCPUs (AMD EPYC, Intel Xeon).", "searches for saddles and their ends with a learned potential, and not DFT (80 atoms): 11 s on one shared H100.", "rev-vdW-DF2 force constants of an adsorbate by finite differences in our DFT code, 3 runs (80 atoms): 434 to 1,241 s each on 16 vCPUs (AMD EPYC, Intel Xeon)."]}